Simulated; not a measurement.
{"title": "HF breaking the Ge–Ge back bond of (*Ge)₃Ge(OH), on Ge(111), with one H on each top Ge atom", "sort": "cleavage of a back bond", "process": "chemical etching, by neutral molecules or atoms in a vacuum, with no ions, light or solvent", "equation": "(*Ge)₃Ge(OH) + HF(g) → (*Ge)₂GeF(OH) + *GeH", "notation": "A star marks an atom that is bound to the rest of the solid, a dot a dangling bond, and (g) one molecule or atom in the gas.", "surface": "Ge(111), with one H on each top Ge atom. On the reacting Ge atom, OH took the place of H.", "molecules": ["HF, hydrogen fluoride"], "series": [{"series": "A molecule breaks one of a surface atom's bonds (the proton's relay: none; the surface: Ge(111), with one H on each top Ge atom; the site: 1; the bond: to *Ge (a back bond); the atom's end groups: (OH); the atom's bonds to the solid: 3)", "what_changes": "the etchant", "here": "HF"}, {"series": "A molecule breaks one of a surface atom's bonds (the etchant: HF; the proton's relay: none; the surface: Ge(111), with one H on each top Ge atom; the site: 1; the bond: to *Ge (a back bond); the atom's bonds to the solid: 3)", "what_changes": "the atom's end groups", "here": "(OH)"}, {"series": "A molecule breaks one of a surface atom's bonds (the etchant: HF; the proton's relay: none; the atom's end groups: (OH); the atom's bonds to the solid: 3; the kind of bond: one to the solid)", "what_changes": "the surface and its site, and where an atom has unlike bonds the one that breaks", "here": "Ge(111), with one H on each top Ge atom; site 1; (*Ge)₃Ge(OH); bond to *Ge (a back bond)"}, {"series": "A molecule breaks one of a surface atom's bonds (the etchant: HF; the proton's relay: none; the surface: Ge(111), with one H on each top Ge atom; the site: 1; the atom's end groups at first: (OH); the kind of bond: one to the solid; the earlier steps' gas: H₂O)", "what_changes": "the number of earlier steps on that atom", "here": "0, (*Ge)₃Ge(OH), bond to *Ge (a back bond)"}], "method": {"slab": "The slab was cut from the bulk crystal, with 3 bilayers and an H-capped back. The lowest bilayer and its H are held. For this record DFT relaxed all but the 27 held atoms of the slab's 73 (Ge₅₄H₁₈O), in a periodic cell of 12.00 by 12.00 Å at 120° (1.25 nm²) that is 25 Å high. The cell's sides and the held atoms' places were set beforehand, with our DFT code, another plane-wave PAW code.", "dft": "Plane-wave PAW DFT in VASP 6.6.1, with a cutoff of 500 eV, a 2×2 mesh of k-points shifted from Γ by 0.5 and 0.5 of a step, Gaussian smearing of 0.01 eV and a dipole correction. Each gas is one molecule in a box, at the same cutoff. The PAW datasets are VASP's F_GW_new, Ge_GW, Ge_d, H_GW and O_GW_new, whose projectors are applied in real space on slabs. Of an element's two, the one with the d shell as valence is for its atoms in the bonds that the search named, those that leave, those bound to N, O or F before the step, and a gas's. Structures were converged on r²SCAN+rVV10's own forces, to 0.045 eV/Å unless a doubt says otherwise, by our optimiser, in which a learned potential only chooses the next point. Each energy is then a single point from a fresh start, with its total moment held at a whole number. Where a closed shell on a slab had orbitals that polarise easily, or a narrow gap, a start with opposed moments was tried too, and a triplet if that won, if the gap was narrow or, in r²SCAN+rVV10, if one atom had filled and empty levels close together. A molecule with a small gap was tried at other total moments. Other methods began from r²SCAN+rVV10's moments, and on a slab kept an open shell's total. The lowest state is given, and that search can miss a lower one. The values in HSE06-D3(BJ), rev-vdW-DF2 and RPBE are such single points on r²SCAN+rVV10's structures, and not those methods' own minima or saddles. RPBE has no dispersion term, so can put a state that dispersion binds, as it does a large adsorbed molecule, far too high. Short launches in RPBE start each run, seed its spins, and print the charges of r²SCAN+rVV10's orbitals, which they then hold still. Their energies and forces, of which VASP can warn, aren't used. HSE06's exact exchange is on VASP's coarser grid (PRECFOCK = Fast), which by an estimate puts about 1% of such cases off by 0.02 to 0.05 eV, or over 10% of a small value.", "search": "Paths were searched with the potential PET-MAD (PET-MAD-S 1.6, learned from r²SCAN without spin), with D3(BJ) added. From 3 choices of reacting atoms it relaxed 80 poses with the bonds half made, tried to climb from 14 of them to saddles, and drove the bonds from 26 other starts, and found 0 paths. One of the lowest paths was then tried in DFT. Each saddle has a negative curvature in DFT, and was followed down on both sides. A lower path, or another reaction altogether, may exist. Any barrier between the gas and the path's start wasn't searched for in DFT. Beside those counts, a second search from 31 new starts, with another learned potential, offered DFT one further path. The path that is given came from it. The lowest product was also sought by a second search, from new starts.", "clusters": "A value “on a cluster” is the slab's in HSE06-D3(BJ), plus the named method's less HSE06-D3(BJ)'s on H17FGe7O, which is cut from each structure around the reacting atoms, with H on its 13 cut bonds. A gas is its own cluster. Those runs are PySCF's, all-electron and scalar-relativistic (X2C), with density fitting and no counterpoise correction. The functionals are in x2c-TZVPPall with added diffuse functions, and the VV10 and rVV10 terms are evaluated on densities that were converged without them. Whatever the cluster leaves out, such as most of a molecule's binding by dispersion, stays the hybrid's. As a test of the cut, the change from r²SCAN+rVV10 to HSE06-D3(BJ) in the barrier differs by 0.02 eV between cluster and slab, or 1% of that value. In six steps of deposition, ωB97M-V's values on a cluster lay a mean 0.07 eV (6%) from its values on the whole slab in our DFT code, mostly binding more, and 0.19 eV (25%) for one adsorption.", "zero_point_terms": "They are harmonic, from the vibrations of 13 atoms at and around the reacting bonds, with all the others held. DFT's are from central differences of 0.03 Å, which soften the turning of an X–H, so that a free H₂'s or HF's reads up to about 200i cm⁻¹. "}, "known_errors": ["Where 17 saddles from the same search were set against experiments, mostly for small molecules on silicon and metals, r²SCAN+rVV10's energy from the gas was off by 0.38 eV on average (70% of their mean size), and too low in 16. Against seven measured activation energies of eliminations from silanes, halodisilanes and germanes in the gas, r²SCAN+rVV10 with zero-point terms was off by 0.18 eV on average (8%), and missed our mark on the changes between like reactions (0.28 eV off, or about 100% of their mean size). On those molecules ωB97M-V (7%) and CCSD(T) (5%) met our marks. The highest step of one atom's removal didn't predict the measured activation energies of eight whole etches of Si and SiO₂, and missed our mark. Three of those, all by halogens or their atoms, had a stage for which no path to a stable product was found, and the other five were off by 0.8 eV on average (about 80%). These checks, and any counts of repeated searches, are from calculations in our DFT code, another code. The quickest 26 of 28 steps that were searched afresh in both codes had the same sort of outcome, though in one a search found only a part of the path. Their r²SCAN+rVV10 barriers and other energies differed by a mean 0.018 eV (under 2%), and by at most 0.05 eV but for two reaction energies (0.13 and 0.28 eV), whose searches probably found different products. The other 2 weren't compared.", "In a random 44 steps with a whole barrier, a harder search from another seed moved that by a mean 0.04 eV (3%), and lowered no highest saddle by over 0.05 eV, but in two it found only a barrier 0.3 or 0.5 eV (5 or 48%) higher. Of eight with a partial or stray path, it lowered one by 1.05 eV (75% of those barriers' mean). Of 11 with no barrier, it gave a saddle in one. ", "Energies are electronic ones, extrapolated to no smearing, with no zero-point, thermal or entropy terms and no spin–orbit coupling. They hold for this slab and coverage, and the slab's size wasn't varied for this case."], "doubts": ["Some of these results are doubtful; see the notes after them."], "reacting_bonds": {"mechanism_searched": "The reacting Ge atom gains F, and the Ge atom from which it parts gains H.", "site_and_mechanism": "directly", "bonds_to_form": ["Ge46–F74", "Ge39–H75"], "bonds_to_break": ["F74–H75", "Ge46–Ge39"]}, "outcome": "One saddle was found on the path.", "values": [{"quantity": "barrier", "definition": "The energy of the saddle less that of the adsorbed complex. The path itself starts 0.25 eV above the latter, and no barrier between those two was calculated.", "eV": {"r²SCAN+rVV10": 2.12, "HSE06-D3(BJ)": 2.34, "rev-vdW-DF2": 2.07, "RPBE": 2.23, "ωB97M-V on a cluster": 2.38}, "agreement": "The slab's 3 methods with dispersion span 0.27 eV, or 13% of r²SCAN+rVV10's value.", "zero_point_term_to_add_eV": {"r²SCAN+rVV10": -0.16}}, {"quantity": "saddle's energy from the gas", "definition": "The energy of the saddle less that of the reactants apart. It's negative where the saddle lies below the gas's level.", "eV": {"r²SCAN+rVV10": 1.55, "HSE06-D3(BJ)": 1.82, "rev-vdW-DF2": 1.53, "RPBE": 1.97, "ωB97M-V on a cluster": 1.86}, "agreement": "The slab's 3 methods with dispersion agree on the sign, and span 0.29 eV, or 19% of r²SCAN+rVV10's value. RPBE, without dispersion, has the same sign as r²SCAN+rVV10.", "zero_point_term_to_add_eV": {"r²SCAN+rVV10": -0.08}}, {"quantity": "reverse barrier", "definition": "The energy of the saddle less that of the path's end.", "eV": {"r²SCAN+rVV10": 1.28, "HSE06-D3(BJ)": 1.34, "rev-vdW-DF2": 1.18, "RPBE": 1.22, "ωB97M-V on a cluster": 1.52}, "agreement": "The slab's 3 methods with dispersion span 0.16 eV, or 13% of r²SCAN+rVV10's value.", "zero_point_term_to_add_eV": {"r²SCAN+rVV10": -0.08}}, {"quantity": "adsorption energy", "definition": "The energy of the adsorbed complex less that of the reactants apart. It's negative where the gas binds, before it reacts. Only places near the reacting sites were searched.", "eV": {"r²SCAN+rVV10": -0.57, "HSE06-D3(BJ)": -0.53, "rev-vdW-DF2": -0.54, "ωB97M-V on a cluster": -0.51}, "zero_point_term_to_add_eV": {"r²SCAN+rVV10": 0.08}}, {"quantity": "reaction energy", "definition": "The energy of the path's end less that of the reactants apart. It's negative where the step releases energy. The product is the minimum in which this path ends, and may not be the lowest.", "eV": {"HSE06-D3(BJ)": 0.48, "rev-vdW-DF2": 0.35, "RPBE": 0.75, "ωB97M-V on a cluster": 0.34}, "zero_point_term_to_add_eV": {"r²SCAN+rVV10": 0.0}}], "rate_constants": {"about": "log₁₀ of rates in s⁻¹ over one saddle at one site, by harmonic transition-state theory. Each takes its method's energies, and r²SCAN+rVV10's quantum vibrations of the atoms that the zero-point terms cover, with those under 50 cm⁻¹ raised to that. The spread is that of the methods with dispersion. It isn't the whole error, since tunnelling, other paths, anharmonic motion and the other atoms' entropy are left out. None is given where a barrier is too low for the theory, or from a molecule that the method binds by under 3kT. They haven't been checked against measurements, and aren't rates of growth or etching.", "tables": [{"of": "From the gas over the saddle. It's for a free site and an ideal gas at 1 Torr, and holds while adsorbed molecules mostly desorb again. None is given where they would mostly fill the site.", "rates": [{"celsius": 25, "log10_per_second": {"r²SCAN+rVV10": -21.7, "HSE06-D3(BJ)": -26.1, "rev-vdW-DF2": -21.3, "RPBE": -28.7, "ωB97M-V on a cluster": -27.0}, "spread_in_decades": 5.7}, {"celsius": 250, "log10_per_second": {"r²SCAN+rVV10": -11.1, "HSE06-D3(BJ)": -13.6, "rev-vdW-DF2": -10.9, "RPBE": -15.1, "ωB97M-V on a cluster": -14.1}, "spread_in_decades": 3.2}, {"celsius": 600, "log10_per_second": {"r²SCAN+rVV10": -5.3, "HSE06-D3(BJ)": -6.9, "rev-vdW-DF2": -5.2, "RPBE": -7.7, "ωB97M-V on a cluster": -7.1}, "spread_in_decades": 1.9}]}, {"of": "From the adsorbed complex over the saddle. The molecule can desorb instead, so this doesn't rank gases by how readily they react.", "rates": [{"celsius": 25, "log10_per_second": {"r²SCAN+rVV10": -20.8, "HSE06-D3(BJ)": -24.5, "rev-vdW-DF2": -19.9, "RPBE": -22.7, "ωB97M-V on a cluster": -25.1}, "spread_in_decades": 5.2}, {"celsius": 250, "log10_per_second": {"r²SCAN+rVV10": -6.5, "HSE06-D3(BJ)": -8.6, "rev-vdW-DF2": -5.9, "RPBE": -7.5, "ωB97M-V on a cluster": -8.9}, "spread_in_decades": 3.0}, {"celsius": 600, "log10_per_second": {"r²SCAN+rVV10": 1.2, "HSE06-D3(BJ)": 0.0, "rev-vdW-DF2": 1.6, "RPBE": null, "ωB97M-V on a cluster": -0.2}, "spread_in_decades": 1.8}]}, {"of": "Backwards from the path's end over the saddle.", "rates": [{"celsius": 25, "log10_per_second": {"r²SCAN+rVV10": -7.7, "HSE06-D3(BJ)": -8.7, "rev-vdW-DF2": -6.0, "RPBE": -6.7, "ωB97M-V on a cluster": -11.8}, "spread_in_decades": 5.8}, {"celsius": 250, "log10_per_second": {"r²SCAN+rVV10": 1.1, "HSE06-D3(BJ)": 0.6, "rev-vdW-DF2": 2.1, "RPBE": 1.7, "ωB97M-V on a cluster": -1.2}, "spread_in_decades": 3.3}, {"celsius": 600, "log10_per_second": {"r²SCAN+rVV10": 5.9, "HSE06-D3(BJ)": 5.5, "rev-vdW-DF2": 6.5, "RPBE": 6.2, "ωB97M-V on a cluster": 4.5}, "spread_in_decades": 2.0}]}]}, "notes": ["A separate search over sites and conformers found no product of this equation alone that lies more than 0.05 eV below this path's."], "states": {"about": "All of these are r²SCAN+rVV10's, unless a key names another method. An atom's number is its place in the cell, and a bonded neighbour is any atom within about 1.3 times the sum of the covalent radii, which at a saddle can be a mere contact. Energies count from the surface before the step, with any arriving gas far away. An imaginary wavenumber is from DFT's curvature along a direction that the optimiser's model gave, so its size is roughly a lower limit. Stiff vibrations are the harmonic ones above 1300 cm⁻¹, of the atoms around the reacting bonds alone. A slab's gap and edges are those of the whole thin slab at its k-points, surface states and underside included, so they aren't the material's own. Those points omit Γ, so they can overstate even the slab's gap, and serve only to compare states. Where a molecule has no bound empty level, its LUMO is a state of its box. The dipole is the whole cell's, and is positive where its positive end is on top. Bader's charges are left out where their basins were doubtful, and on a slab with covalent bonds between like atoms, where their signs can mislead. Hirshfeld's are on another scale, and are usually several times smaller. ", "in_order": [{"state": "the surface before the step", "is": "a minimum", "lengths_Å": {"Ge46–Ge39": 2.43}, "stiff_vibrations_per_cm": [2074, 2077, 3785], "bonded_neighbours_Å": {"Ge39": "Ge46 2.43, Ge54 2.43, Ge48 2.44, Ge30 2.44", "Ge46": "O72 1.81, Ge39 2.43, Ge40 2.44, Ge37 2.45"}, "hirshfeld_charges_e": {"Ge39": 0.0, "Ge46": 0.16}, "gap_eV": {"r²SCAN+rVV10": 1.48, "HSE06-D3(BJ)": 1.82}, "band_edges_from_the_vacuum_eV": {"r²SCAN+rVV10": {"highest_filled": -4.75, "lowest_empty": -3.27}, "HSE06-D3(BJ)": {"highest_filled": -4.94, "lowest_empty": -3.12}}, "dipole_e_Å": -0.05}, {"state": "the arriving gas", "is": "a molecule of HF", "lengths_Å": {"F74–H75": 0.92}, "stiff_vibrations_per_cm": [4055], "bonded_neighbours_Å": {"F74": "H75 0.92", "H75": "F74 0.92"}, "hirshfeld_charges_e": {"F74": -0.22, "H75": 0.22}, "homo_lumo_gap_eV": {"r²SCAN+rVV10": 9.72, "HSE06-D3(BJ)": 10.73}}, {"state": "the adsorbed complex", "is": "a minimum off the path, the lowest that was found with the gas whole, which may lie at another site", "energy_eV": -0.57, "lengths_Å": {"F74–H75": 0.96, "H75–O72": 1.55, "F74–O72": 2.5}, "stiff_vibrations_per_cm": [2074, 2117, 3127, 3776], "bonded_neighbours_Å": {"O72": "H73 0.96, Ge46 1.85", "F74": "H75 0.96", "H75": "F74 0.96"}, "hirshfeld_charges_e": {"O72": -0.26, "F74": -0.24, "H75": 0.11}, "gap_eV": {"r²SCAN+rVV10": 1.48, "HSE06-D3(BJ)": 1.81}, "dipole_e_Å": -0.2}, {"state": "the path's start", "is": "a minimum", "energy_eV": -0.32, "lengths_Å": {"Ge46–F74": 3.7, "Ge39–H75": 3.69, "F74–H75": 0.94, "Ge46–Ge39": 2.45}}, {"state": "the saddle", "is": "a saddle", "energy_eV": 1.55, "lengths_Å": {"Ge46–F74": 2.03, "Ge39–H75": 1.76, "F74–H75": 1.18, "Ge46–Ge39": 3.07}, "angles_deg": {"H75–F74–Ge46": 75, "Ge39–Ge46–F74": 67, "F74–H75–Ge39": 178, "Ge46–Ge39–H75": 40}, "imaginary_wavenumber_per_cm": 754, "stiff_vibrations_per_cm": [2062, 2066, 3780], "bonded_neighbours_Å": {"Ge39": "H75 1.76, Ge48 2.42, Ge54 2.43, Ge30 2.44", "Ge46": "O72 1.81, F74 2.03, Ge37 2.43, Ge40 2.43", "F74": "H75 1.18, Ge46 2.03", "H75": "F74 1.18, Ge39 1.76"}, "hirshfeld_charges_e": {"Ge39": -0.03, "F74": -0.16, "H75": 0.03}, "gap_eV": {"r²SCAN+rVV10": 1.36, "HSE06-D3(BJ)": 1.72}, "dipole_e_Å": -0.08}, {"state": "the path's end", "is": "a minimum", "lengths_Å": {"Ge46–F74": 1.78, "Ge39–H75": 1.54, "F74–H75": 2.41, "Ge46–Ge39": 3.44}, "stiff_vibrations_per_cm": [2032, 2086, 2089, 3781], "bonded_neighbours_Å": {"Ge39": "H75 1.54, Ge30 2.40, Ge54 2.41, Ge48 2.41", "Ge46": "F74 1.78, O72 1.80, Ge40 2.45, Ge37 2.46", "F74": "Ge46 1.78", "H75": "Ge39 1.54"}, "hirshfeld_charges_e": {"Ge39": 0.05, "Ge46": 0.31, "F74": -0.24, "H75": -0.09}, "gap_eV": {"r²SCAN+rVV10": 1.55, "HSE06-D3(BJ)": 1.88}, "dipole_e_Å": -0.08}]}, "structures": {"about": "Positions in Å of the reacting groups and the atoms that hold them, with the vacuum along +z. The minima and saddles are r²SCAN+rVV10's. The slab is periodic in its plane, so two bonded atoms may be printed a cell apart.", "the path's start": "Ge30 4.00 4.62 11.62; Ge37 2.00 8.08 14.07; Ge39 4.02 4.62 14.07; Ge40 6.02 8.09 14.04; Ge46 4.03 6.95 14.83; Ge48 6.01 3.45 14.85; Ge54 2.01 3.45 14.78; O72 4.23 7.06 16.61; F74 2.07 5.52 17.63; H75 2.03 4.69 17.17", "the saddle": "Ge30 4.00 4.65 11.63; Ge37 1.90 8.14 14.06; Ge39 4.02 4.65 14.07; Ge40 6.10 8.12 14.07; Ge46 3.99 7.53 15.13; Ge48 5.98 3.45 14.82; Ge54 2.05 3.41 14.80; O72 4.17 8.68 16.52; F74 3.57 6.15 16.56; H75 3.72 5.53 15.57", "the path's end": "Ge30 4.00 4.54 11.50; Ge37 1.96 8.17 14.14; Ge39 4.01 4.53 13.89; Ge40 6.06 8.18 14.15; Ge46 4.01 7.63 15.38; Ge48 6.00 3.54 14.82; Ge54 2.02 3.55 14.83; O72 4.09 8.83 16.73; F74 3.93 6.19 16.42; H75 4.03 6.07 14.01"}, "notes_on_the_results": {"doubts": ["The relaxation of the surface before the step ran out of steps, with a largest force of 0.03 eV/Å."]}, "run_times": ["relaxations with the learned potential PET-MAD and D3(BJ) (73 atoms): 31 s on 8 vCPUs (Intel Xeon).", "search for the step's paths with the learned potential PET-MAD and D3(BJ) (75 atoms): 2,155 s on 16 vCPUs (Intel Xeon).", "starts for a second search with the learned potential PET-MAD and D3(BJ) (75 atoms): 266 s on 8 vCPUs (AMD EPYC).", "searches for saddles and their ends with a learned potential, and not DFT (75 atoms): 37 s on one shared H100.", "single points on a second search's paths with the learned potential PET-MAD and D3(BJ) (75 atoms): 27 s on 4 vCPUs (AMD EPYC).", "search for the lowest product with the learned potential PET-MAD and D3(BJ) (75 atoms): 153 s on 16 vCPUs (Intel Xeon).", "first guesses at the step's saddles with the learned potential PET-MAD and D3(BJ) (75 atoms): 219 s on 16 vCPUs (AMD EPYC).", "relaxations with a learned potential, and not DFT (75 atoms): 34 s on one shared H100.", "checks of the proposed structures with the learned potential PET-MAD and D3(BJ) (75 atoms): 16 s on 8 vCPUs (AMD EPYC).", "single points of a molecule or a capped cluster in HSE06-D3(BJ), ωB97M-V, r²SCAN+rVV10, in a triple-zeta basis, in PySCF, 4 runs (24 to 26 atoms): 199 to 261 s each on 16 vCPUs (AMD EPYC).", "single points of a molecule or a capped cluster in HSE06-D3(BJ), ωB97M-V, r²SCAN+rVV10, in a triple-zeta basis, in PySCF (2 atoms): 10 s on 8 vCPUs (AMD EPYC)."]}